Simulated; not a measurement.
{"step": "ScCp2Cl* → Sc(cyclo[CCHCHCHCH])CpCl* + H*", "covered_by": "(Cp)*, 5 in the cell, or 2.5 a nm²", "abbreviations": {"Cp": "cyclopentadienyl, C5H5"}, "face": "Al₃Sc(111)", "about": "Part of a network of reactions for the thermal atomic layer deposition of Al3Sc on itself. The slab was cut from the crystal at rev-vdW-DF2's lattice (a = 4.094 Å), and is 7.3 Å thick, with its lowest 50% of atoms held and Al and Sc outermost. In rev-vdW-DF2 it had the lowest surface energy of 9 endings of 5 low-index faces that aren't polar, each in its smallest cell, at chemical potentials midway between those of the film's equilibria with its two neighbouring solids. In rev-vdW-DF2's tests of this slab with Cl, CO and an adatom, a finer k-mesh than the energies' moved an energy of adsorption by up to 0.03 eV (2.3%), a wider cell (where the site was the same) by 0.04 eV (2.8%), and more held layers by 0.11 eV (7.6%), where the percentages are of those energies' mean size.", "method": "Plane-wave PAW DFT in our DFT code. rev-vdW-DF2 made the structures and vibrations, from starts that learned potentials proposed, and r²SCAN+rVV10, optB88-vdW and RPBE are single points on those structures. optB88-vdW is close kin to rev-vdW-DF2, so their agreement shows little. RPBE has no dispersion, so it binds large fragments too weakly, to the slab and to each other. A star marks what is adsorbed. Energies are electronic, with no zero-point energy unless they say so. PET-MAD ran with D3 dispersion. The slab is Al84Sc28, with its lowest 56 atoms held, in a cell of 2.03 nm² by 27.5 Å, with a dipole correction. Its k-mesh is 2×2 shifted for structures and 2×2 shifted for energies, which are extrapolated from a Gaussian smearing of 0.2 eV. Each energy had a search for lower electronic states. rev-vdW-DF2's also tested for a magnet, and the other methods have spin only where it found one. In a bond or a structure the slab's atoms are marked (s) and the layer's (l), and z is from the slab's highest atom under the layer alone. Atoms count as bonded within 1.22 times the sum of their covalent radii plus 0.1 Å, and hollows of different stacking aren't told apart. Wavenumbers are with the slab held still, so by the reduced mass the stretch of a bond to one of its atoms is too low, by up to about half where that atom is much the lighter. The layer is held still too, so the stretch of a heavy atom's bond to one of its light atoms can be several times too low. The layer's copies are spectators, and whatever the equation names is added to them. Every structure has that same count, which stay whole on the slab but are arranged anew, and its energy is taken against the layer alone, as its own search arranged it, which needn't be the lowest way. What is added can squeeze the spectators into the rest of a small cell, which can cost more than on a wide face at this coverage. Only a metal atom that is added, bare or in a complex, may bond to spectators, and not if one of its ligands is their like. Any other bond to one counts as another species, and so as another step. Whether such a layer would form, or last at a process's temperature, isn't tested here. Each reactant and product is at its lowest found, in a cell of its own with the whole layer. But ScCp2Cl* was sought by landing the free molecule, so a lower form may lie behind a barrier. A path may pass through such a form, and the values still count from the given one.", "the_layer_alone_in_rev-vdW-DF2": {"copies_by_their_bonds": {"C to 1 Sc (×5)": 5}}, "search": "The learned potential PET-MAD began 18 scans and 40 guesses with the bonds half made, tried tops in 112 further arrangements of the spectators, and refined the lowest. DFT tried 3 of its lowest paths, and a lower one may exist. Moves between sites, of the spectators too, are taken to be faster than the step.", "known_errors": ["Against 15 barriers of small molecules on Ru, Rh, Ir and NiAl, derived from measurements (three are those of functionals that match molecular beams, one of them RPBE), the mean absolute error was 0.41 eV (46% of the mean size) in rev-vdW-DF2, 0.50 (55%) in r²SCAN+rVV10, 0.35 (39%) in optB88-vdW and 0.16 (18%) in RPBE. On average rev-vdW-DF2 put the 7 from the gas 0.56 eV (77%) too low, the 5 splittings on the surface 0.29 eV (31%) too low and the 3 recombinations 0.28 eV (22%) too high. In rev-vdW-DF2, 29 differences between them of over 0.2 eV (0.87 on average) were 58% off, and 86% had the right sign. So rev-vdW-DF2 missed our pass mark (0.2 eV and 25%, with differences under 50% off and 85% right in sign). RPBE met it. Trends between faces are barely tested. No measured case had a halogen, a precursor or a large ligand, or was on Mo or a silicide.", "In all 26 whole reactions that were checked against tabulated enthalpies (of metal halides, carbonyls and RuO₄), all four methods put the way from the gaseous precursor to the film too far uphill, by a mean 1.6 to 1.9 eV a molecule (47% to 57% of the mean size). Their spread doesn't show this error, and how it's shared among the steps is unknown.", "That check is of clean faces. Among spectators only two values were checked, water's binding among O on Ru and CO's barrier to burning among O on Rh (with 0.44 of a layer, against the measured 0.5), and the mean absolute error was 0.18 eV (20% of the mean size) in rev-vdW-DF2, 0.33 (37%) in r²SCAN+rVV10, 0.18 (21%) in optB88-vdW and 0.27 (30%) in RPBE. These are too few for a pass.", "A lower arrangement may exist. A fragment that is no step's reactant has seldom had such a start.", "Of 161 random states and tops on covered faces, a search twice as long from another seed found one lower by over 0.1 eV for 29 (18%), by 1.12 eV at most, and only a higher one for 25. It found one for 1 of the 2 that had none.", "In 14 random cases with no spin in the narrower cells, VASP's r²SCAN+rVV10 gave the saddles' heights over their two ends within 0.008 eV of this program's on average (1.0% of their mean size), and 0.04 eV at worst."], "outcome": "The top is a saddle that was converged on DFT's forces, with a negative curvature along its mode. DFT relaxations from its two sides gave the structures before and after it. Those could stop at 0.05 eV/Å, so either may be a shelf and no true minimum.", "top_above_the_reactants_eV": {"covered": {"rev-vdW-DF2": 1.19, "r²SCAN+rVV10": 1.18, "optB88-vdW": 1.2, "RPBE": 2.15, "range": "0.97 eV, 68% of their mean size (0.02 eV without RPBE)"}, "clean": {"rev-vdW-DF2": 0.59, "r²SCAN+rVV10": 0.58, "optB88-vdW": 0.68, "RPBE": 1.12}}, "top_above_the_free_molecule_eV": {"covered": {"rev-vdW-DF2": 0.2, "r²SCAN+rVV10": 0.19, "optB88-vdW": -0.02, "RPBE": 2.19, "range": "2.21 eV, 340% of their mean size (0.22 eV without RPBE)", "signs": "too near zero to tell"}, "clean": {"rev-vdW-DF2": -0.81, "r²SCAN+rVV10": -0.83, "optB88-vdW": -0.83, "RPBE": 0.96}}, "rise_of_the_top_from_the_clean_face_eV": {"rev-vdW-DF2": 1.01, "r²SCAN+rVV10": 1.01, "optB88-vdW": 0.81, "RPBE": 1.24, "range": "0.43 eV, 42% of their mean size (0.20 eV without RPBE)", "signs": "agree"}, "rates": {"about": "By transition-state theory, at kT/h over the highest in free energy of the top and the two sides, with no tunnelling, diffusion or count of equivalent paths. Where two fragments meet, a constant is per site, and is to be multiplied by both coverages. The adsorbate's atoms vibrate harmonically on a rigid slab, with imaginary modes and those under 50 cm⁻¹ raised to that, which understates the entropy of what is loosely bound. They leave out the layer's own vibrations and the entropy of its arrangements. The products apart have no energy here, so no rise to them is counted.", "°C": [200, 300, 400], "forward": {"rev-vdW-DF2_zero_point_change_to_the_top_eV": -0.18, "rev-vdW-DF2_prefactor_over_the_top_at_300_°C_per_s": "2.9e+11", "log10_rate_constant_per_s": {"rev-vdW-DF2": [0.7, 2.6, 4.0], "r²SCAN+rVV10": [0.8, 2.7, 4.1], "optB88-vdW": [0.6, 2.6, 3.9], "RPBE": [-9.5, -5.8, -3.2], "range": [10.3, 8.5, 7.3], "range_without_RPBE": [0.2, 0.1, 0.2]}}, "from_the_gas": {"about": "Of an ideal gas that is trapped at every collision, and then either leaves or takes this step, on 15 sites a nm². It assumes a free way to where the path begins, which may be a ready hole in the layer, so the real chance may be orders of magnitude lower.", "collisions_per_site_and_s_at_10_Pa": [5600.0, 5100.0, 4700.0], "log10_chance_per_collision_if_the_way_in_is_free": {"rev-vdW-DF2": [-6.7, -6.4, -6.2], "r²SCAN+rVV10": [-6.6, -6.3, -6.1], "optB88-vdW": [-4.3, -4.4, -4.5], "RPBE": [-27.9, -23.9, -21.1], "range": [23.6, 19.5, 16.6], "range_without_RPBE": [2.4, 2.0, 1.7]}}}, "in_rev-vdW-DF2": {"apart": {"ScCp2Cl*": "Cl to 1 Sc"}, "along_the_path": {"before": {"eV_against_the_top_on_the_structures_mesh": -1.14, "parting_C2–H3_Å": 1.09, "bonded": "Cl to 1 Sc"}, "top": {"eV_against_the_top_on_the_structures_mesh": 0.0, "parting_C2–H3_Å": 1.36, "bonded": "C to 1 Al; H to 1 Sc; Cl to 1 Sc"}, "after": {"eV_against_the_top_on_the_structures_mesh": -1.09, "parting_C2–H3_Å": 2.77, "bonded": "Sc to 1 Sc; C to 1 Al; H to 1 Al and 1 Sc; Cl to 1 Sc"}}, "at_the_top": {"bonds_to_the_slab_Å": {"C2–Al(s)": [2.14], "H3–Sc(s)": [2.29], "Cl22–Sc(s)": [2.69]}, "own_bonds_Å": {"Sc1–C2": 2.43, "C2–H3": 1.36, "Sc1–C4": 2.4, "C2–C4": 1.45, "Sc1–C6": 2.45, "C4–C6": 1.41, "Sc1–C8": 2.51, "C6–C8": 1.42, "Sc1–C10": 2.45, "C2–C10": 1.47, "C8–C10": 1.4, "Sc1–C12": 2.47, "Sc1–C14": 2.5, "C12–C14": 1.42, "Sc1–C16": 2.48, "C14–C16": 1.42, "Sc1–C18": 2.45, "C16–C18": 1.42, "Sc1–C20": 2.45, "C12–C20": 1.42, "C18–C20": 1.42, "Sc1–Cl22": 2.5}, "bader_charge_e": -0.94, "bader_charges_e": {"Sc1": 1.65, "C2": -0.64, "C4": -0.16, "C6": -0.16, "C8": -0.1, "C10": -0.17, "C12": -0.15, "C14": -0.13, "C16": -0.17, "C18": -0.16, "C20": -0.15, "Cl22": -0.75}, "work_function_eV": {"the_layer_alone": 3.96, "with_it": 3.73}, "wavenumbers_cm-1": "782i 39 58 65 70 84 98 119 140 156 174 182 234 242 273 312 317 346 409 578 601 603 606 762 770 778 781 783 818 828 831 832 833 850 874 883 885 982 1002 1005 1024 1044 1049 1053 1085 1093 1123 1184 1243 1261 1347 1357 1358 1391 1417 1423 1427 3113 3120 3122 3128 3128 3136 3144 3149 3164", "to_the_nearest_spectators_Å": ["H5–H(l) 2.00", "Cl22–H(l) 2.86", "Cl22–H(l) 2.87"], "structure_Å": "Sc1 0.00 0.00 3.36; C2 -1.73 0.33 1.69; H3 -0.48 0.50 1.17; C4 -2.03 -0.87 2.43; H5 -1.98 -1.87 2.02; C6 -2.35 -0.56 3.77; H7 -2.65 -1.26 4.54; C8 -2.30 0.86 3.90; H9 -2.52 1.42 4.81; C10 -1.89 1.40 2.68; H11 -1.76 2.46 2.47; C12 1.13 -0.79 5.42; H13 1.07 -1.85 5.66; C14 2.14 -0.17 4.64; H15 3.00 -0.67 4.21; C16 1.83 1.21 4.53; H17 2.44 1.96 4.03; C18 0.63 1.45 5.24; H19 0.13 2.41 5.35; C20 0.20 0.21 5.80; H21 -0.69 0.06 6.41; Cl22 0.79 -2.05 2.17; Al(s) -2.28 0.72 -0.33; Sc(s) 0.06 -1.19 -0.27; H(l) -3.36 -3.28 2.36; H(l) 3.46 -2.80 2.89; H(l) 3.43 -0.96 1.87"}}, "doubts": ["The barrier to getting through the layer from the gas has no estimate here, and may be what limits this step.", "Some of these results are doubtful; see the notes after them."], "notes_on_the_results": {"doubts": ["In rev-vdW-DF2 1 of 5 starts of ScCp2Cl* didn't stay as they were. The lowest of those bonded to a spectator, or changed or pushed off one, 0.17 eV below the given state, which may be short-lived.", "The top, with the layer, moves an atom of the slab by about 1.33 Å, so it doesn't simply lie on the face as that was cut."]}, "run_times": ["a search for a fragment's layers with the learned potential PET-MAD (192 atoms): 4,096 s on 16 vCPUs (AMD EPYC).", "anneals by molecular dynamics, and relaxations with a learned potential, and not DFT (162 atoms): 142 s on one shared H100.", "relaxations with a learned potential, and not DFT (162 atoms): 2 s on one shared H100.", "rev-vdW-DF2 relaxation of a slab in our DFT code, 5 runs (162 atoms): 205 to 481 s each on 16 vCPUs (AMD EPYC).", "rev-vdW-DF2 single point on a slab in our DFT code, with a search for lower electronic states, 4 runs (162 to 184 atoms): 107 to 457 s each on 16 vCPUs (AMD EPYC, Intel Xeon).", "a search for a fragment's poses with the learned potential PET-MAD (134 atoms): 1,449 s on 16 vCPUs (Intel Xeon).", "a search for a step's saddles with the learned potential PET-MAD, 2 runs (134 to 184 atoms): 1,583 to 4,110 s each on 16 vCPUs (AMD EPYC, Intel Xeon).", "a search for a fragment's poses among spectators with the learned potential PET-MAD (184 atoms): 851 s on 16 vCPUs (Intel Xeon).", "rev-vdW-DF2 search for a saddle and its ends in our DFT code, with the learned potential PET-MAD choosing the steps (184 atoms): 2,432 s on 16 vCPUs (AMD EPYC).", "r²SCAN+rVV10 single point on a slab in our DFT code, with a search for lower electronic states, 2 runs (162 to 184 atoms): 118 to 182 s each on 16 vCPUs (AMD EPYC).", "optB88-vdW single point on a slab in our DFT code, with a search for lower electronic states, 2 runs (162 to 184 atoms): 44 to 48 s each on 16 vCPUs (AMD EPYC).", "RPBE single point on a slab in our DFT code, with a search for lower electronic states, 2 runs (162 to 184 atoms): 36 to 60 s each on 16 vCPUs (AMD EPYC, Intel Xeon).", "rev-vdW-DF2 force constants of an adsorbate by finite differences in our DFT code, 4 runs (184 atoms): 943 to 1,669 s each on 16 vCPUs (AMD EPYC, Intel Xeon)."]}